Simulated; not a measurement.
{"formula": "TiMo3Fe8", "space_group": "P3m1", "property": "electric field gradients and quadrupole couplings", "method": {"name": "r²SCAN", "program": "dft", "known_error": "In our tests on 74 crystals, none a known magnet or with a U, 83 quadrupole couplings lay typically 10% from the measured ones, but small ones can be far off, and in four salts with nearly degenerate d orbitals Fe's Mössbauer splittings were mostly 1.6 to 3 times too large."}, "notes": ["The gradients are for atoms at rest. Vzz is the tensor's principal value of largest size. A coupling is the size of eQVzz/h, for the isotope's tabulated quadrupole moment Q (Stone, IAEA, INDC(NDS)-0833, 2021). A site's number counts its element's sites in the structure's order.", "The gradients are those of the magnetic state, whose order, uneven filling of the orbitals or slight distortion can give a site a gradient or an asymmetry that the structure's symmetry forbids. Where it makes a site's atoms differ, the largest is given. An NQR line leaves out the hyperfine field of that order, which would split it.", "The remaining notes are on the crystal's structure and ground state.", "r²SCAN puts the magnetic metals Cr, Fe and Co too low in energy beside many of their compounds, so one that has been made can seem unstable, most of all where that element is among its competing phases.", "r²SCAN can give a metal moments that are too large, or that the real one lacks, and can choose the wrong order."], "structure": {"cell": {"a": 4.811, "c": 7.844}, "sites": [["Ti", "1a", 0, 0, 0], ["Mo", "1a", 0, 0, 0.3853], ["Mo", "1b", "1/3", "2/3", 0.4996], ["Mo", "1b", "1/3", "2/3", 0.8751], ["Fe", "1c", "2/3", "1/3", 0.4385], ["Fe", "1c", "2/3", "1/3", 0.9383], ["Fe", "3d", 0.4974, 0.5026, 0.1892], ["Fe", "3d", 0.8359, 0.1641, 0.6894]], "relaxed_in": "r²SCAN", "starting_structure": "a calculated one from the Alexandria database"}, "values": {"sites": {"Ti": {"Vzz_1e21_V_per_m2": 0.39, "asymmetry": 0.0, "Vzz_axis": "along c (towards a neighbouring Mo)", "isotope": "49Ti", "quadrupole_coupling_size_MHz": 2.32, "highest_NQR_line_MHz": 0.497}, "Mo1": {"Vzz_1e21_V_per_m2": 0.93, "asymmetry": 0.0, "isotope": "95Mo", "quadrupole_coupling_size_MHz": 0.492, "highest_NQR_line_MHz": 0.148}, "Mo2": {"Vzz_1e21_V_per_m2": -1.21, "asymmetry": 0.0, "isotope": "95Mo", "quadrupole_coupling_size_MHz": 0.645, "highest_NQR_line_MHz": 0.193}, "Mo3": {"Vzz_1e21_V_per_m2": -1.35, "asymmetry": 0.0, "isotope": "95Mo", "quadrupole_coupling_size_MHz": 0.717, "highest_NQR_line_MHz": 0.215}, "Fe1": {"Vzz_1e21_V_per_m2": -4.91, "asymmetry": 0.0}, "Fe2": {"Vzz_1e21_V_per_m2": -5.73, "asymmetry": 0.0}, "Fe3": {"Vzz_1e21_V_per_m2": -4.36, "asymmetry": 0.44}, "Fe4": {"Vzz_1e21_V_per_m2": -4.0, "asymmetry": 0.02}}}, "ground_state": {"method": "r²SCAN", "program": "dft", "energy_above_hull_meV_per_atom": 130, "magnetic_order": "ferromagnetic"}, "notes_on_the_results": {"notes": ["At Mo1, Mo2, Mo3, Fe1, Fe2, Fe3 and Fe4, a coarser mesh of k-points may change the gradient by up to a quarter, or by 0.04 × 10²¹ V/m² where it is small."]}, "run_times": {"this_property": ["r²SCAN single point with electric field gradients, 2 runs (12 atoms, spin-polarised): 48 s (700 k-points) and 1.7 min (1,352 k-points) on 16 vCPUs (AMD EPYC)."]}}